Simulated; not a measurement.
{"formula": "CaMg5Cl12", "space_group": "C2/m", "property": "orbital make-up of the electronic states", "method": {"name": "r²SCAN+rVV10, with Löwdin's projections of the states", "program": "our DFT code", "known_error": "In our tests on 61 crystals, our DFT code and VASP agreed within 0.05 eV on a centre and 1 point on a share nine times in ten, but another choice of orbitals often changes a share by 10 to 60% of itself, and typically moves a centre by 0.1 eV, or by 0.3 for an early metal's d and 0.7 for a metal's p."}, "notes": ["Our DFT code projects the states on free atoms' orbitals, made orthogonal by Löwdin's method, and our own script averages over energy, so counts and shares are approximate.", "A shell's centre is the mean energy of the middle 80% of its filled states, over all its element's atoms, and its marks are the means around their 10% and 90% points. Its count includes its share of the bonds, so a formally empty shell has one too.", "Energies are from the valence-band top, and states are counted down to −17 eV. A shell may have gaps between its marks, so its centre is a mean and needn't be a level. Weight in a distant band can pull a mark far out, and the centre too.", "The shares of the highest filled and the lowest empty state are means over any states that are degenerate with them. Those within 0.3 eV can differ, since a flatter band nearby can outweigh that state.", "The empty d shell of Ca is projected on for the shares, and not for the counts.", "The d shell of Ca is wide enough to take in part of the neighbours' states, so its weight in the filled states can be too high.", "The remaining notes are on the crystal's structure and ground state.", "The gap of a halide in r²SCAN+rVV10 is typically 25 to 35% too narrow, by our tests."], "caution": "Some of these results are doubtful; see the notes after them.", "structure": {"cell": {"a": 6.402, "b": 11.088, "c": 11.845, "beta": 100.38}, "sites": [["Ca", "2a", 0, 0, 0], ["Mg", "2d", 0, 0.5, 0.5], ["Mg", "4g", 0, 0.3333, 0], ["Mg", "4h", 0, 0.1667, 0.5], ["Cl", "4i", 0.1275, 0, 0.3841], ["Cl", "4i", 0.3171, 0, 0.8787], ["Cl", "8j", 0.1287, 0.3336, 0.3853], ["Cl", "8j", 0.2192, 0.1788, 0.1213]], "relaxed_in": "r²SCAN+rVV10", "starting_structure": "a calculated one from the Alexandria database"}, "values": {"filled_shells": {"Cl 3p": {"electrons_per_atom": 5.7, "centre_eV": -1.48, "lower_mark_eV": -2.9, "upper_mark_eV": -0.5}}, "shares_within_0.3_eV_of_the_valence_band_top_percent": {"Cl 3p": 99, "the rest": 1}, "shares_within_0.3_eV_of_the_conduction_band_bottom_percent": {"Cl 3p": 7, "Ca 3d": 4, "the rest": 89}, "shares_of_the_highest_filled_state_percent": {"Cl 3p": 100}, "shares_of_the_lowest_empty_state_percent": {"Cl 3p": 5, "Ca 3d": 3, "the rest": 92}}, "ground_state": {"method": "r²SCAN+rVV10", "program": "our DFT code", "energy_above_hull_meV_per_atom": 17, "magnetic_order": "none"}, "notes_on_the_results": {"notes": ["The rest of the states lies in shells that aren't named, such as most elements' outer s, or in no orbital, as between the atoms. At the conduction-band bottom it is so large that the named shells are a poor description. Most metals' empty p shells aren't projected on, so their neighbours' counts and shares take in part of that weight."]}, "run_times": {"this_property": ["Our DFT code, r²SCAN+rVV10 single point with density of states, 2 runs (18 atoms, 75 k-points, 500-point k-mesh for the density of states): 19 to 59 s each on 16 vCPUs.", "Of these, the runs added for the analysis of the shells (methods run: r²SCAN+rVV10) used 5.1 vCPU-minutes.", "Of these, the runs added for the analysis of the band edges (methods run: r²SCAN+rVV10) used 16 vCPU-minutes.", "A calculation may also rest on runs that weren't added for it."]}}